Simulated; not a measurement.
{"formula": "Ti5Ta2FeCo2", "space_group": "P4/mbm", "property": "electric field gradients and quadrupole couplings", "method": {"name": "r²SCAN", "program": "dft", "known_error": "In our tests on 74 crystals, none a known magnet or with a U, 83 quadrupole couplings lay typically 10% from the measured ones, but small ones can be far off, and in four salts with nearly degenerate d orbitals Fe's Mössbauer splittings were mostly 1.6 to 3 times too large."}, "notes": ["The gradients are for atoms at rest. Vzz is the tensor's principal value of largest size. A coupling is the size of eQVzz/h, for the isotope's tabulated quadrupole moment Q (Stone, IAEA, INDC(NDS)-0833, 2021). A site's number counts its element's sites in the structure's order.", "Spin–orbit coupling is left out, which can move the gradients at and beside Ta. In our tests it moved some heavy elements' by next to nothing, and Bi's in Bi₂Se₃ by over half.", "The gradients are those of the magnetic state, whose order, uneven filling of the orbitals or slight distortion can give a site a gradient or an asymmetry that the structure's symmetry forbids. Where it makes a site's atoms differ, the largest is given. An NQR line leaves out the hyperfine field of that order, which would split it.", "The remaining notes are on the crystal's structure and ground state.", "r²SCAN puts the magnetic metals Cr, Fe and Co too low in energy beside many of their compounds, so one that has been made can seem unstable, most of all where that element is among its competing phases.", "r²SCAN can give a metal moments that are too large, or that the real one lacks, and can choose the wrong order."], "caution": "Some of these results are doubtful; see the notes after them.", "values": {"sites": {"Ti1": {"Vzz_1e21_V_per_m2": -1.29, "asymmetry": 0.38, "isotope": "49Ti", "quadrupole_coupling_size_MHz": 7.68, "highest_NQR_line_MHz": 1.62}, "Ti2": {"Vzz_1e21_V_per_m2": 1.02, "asymmetry": 0.13, "isotope": "49Ti", "quadrupole_coupling_size_MHz": 6.12, "highest_NQR_line_MHz": 1.31}, "Ta": {"Vzz_1e21_V_per_m2": 10.5, "asymmetry": 0.47, "isotope": "181Ta", "quadrupole_coupling_size_MHz": 807, "highest_NQR_line_MHz": 169}, "Fe": {"Vzz_1e21_V_per_m2": -2.86, "asymmetry": 0.0}, "Co": {"Vzz_1e21_V_per_m2": 7.5, "asymmetry": 0.13, "Vzz_axis": "along c", "isotope": "59Co", "quadrupole_coupling_size_MHz": 76.1, "highest_NQR_line_MHz": 16.3}}}, "structure": {"cell": {"a": 10.044, "c": 2.984}, "sites": [["Ti", "2c", 0, 0.5, 0.5], ["Ti", "8j", 0.0553, 0.1982, 0.5], ["Ta", "4g", 0.1784, 0.6784, 0], ["Fe", "2a", 0, 0, 0], ["Co", "4g", 0.3695, 0.8695, 0]], "relaxed_in": "r²SCAN", "starting_structure": "a calculated one from the Alexandria database"}, "ground_state": {"method": "r²SCAN", "program": "dft", "energy_above_hull_meV_per_atom": 111, "magnetic_order": "ferromagnetic"}, "notes_on_the_results": {"notes": ["By Löwdin's projections, Co's d orbitals hold 7.93 electrons, and dxy + dx²−y² − (dxz + dyz)/2 − dz² is −0.03, with z along the axis of Vzz. These counts move charge from anions to cations, so they compare only between sites with like neighbours, and to about 0.03 electron. A positive imbalance makes Vzz more positive, but uneven p orbitals, which aren't counted, often outweigh it.", "At Ti1, Ti2, Ta and Fe, a coarser mesh of k-points may change the gradient by up to a quarter, or by 0.04 × 10²¹ V/m² where it is small."]}, "run_times": {"this_property": ["r²SCAN single point with electric field gradients, 2 runs (20 atoms, spin-polarised): 2.2 min (288 k-points) and 4.6 min (650 k-points) on 16 vCPUs (Intel Xeon).", "r²SCAN single point (20 atoms, 288 k-points, spin-polarised): 2.5 min on 16 vCPUs (Intel Xeon).", "Together these used 2.5 vCPU-hours."]}}